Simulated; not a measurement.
{"formula": "CePuI4", "space_group": "Imma", "property": "magnetic ground state among collinear orders", "method": {"name": "r²SCAN+U (U = 1 eV on Ce and 1 eV on Pu)", "program": "dft", "known_error": "Our tests don't give its error for the magnetic order of a compound of Np or Pu, and it can choose the wrong order, or give one to a crystal that really has none."}, "notes": ["The moments are spins alone, and a site's is that within a sphere whose radius is about 0.4 of its atom's shortest bond.", "The values with spin–orbit coupling rest on a further run, with no atom moved and the spins started along c. All the others leave it out. A small change in Ce's spin doesn't show that the coupling matters little.", "The polarisation is averaged over about 0.1 eV.", "The moments on plutonium are the spins alone, without the orbital moment, which opposes the spin and is usually as large or larger. The real moments on plutonium, and their order, may be quite different, and in many such metals they vanish. With five 5f electrons plutonium's real moment is about 1 μB at most, and with six it is zero, so a larger spin here doesn't mean a larger real moment.", "The electrons with a U may settle in several states, and this is the lowest that a search found in this cell. The moment on Ce is the spin alone, without the orbital moment, which opposes the spin and is usually larger."], "caution": "Some of these results are doubtful; see the notes after them.", "structure": {"cell": {"a": 9.195, "b": 8.739, "c": 12.9}, "sites": [["Ce", "4a", 0, 0, 0], ["Pu", "4c", 0.25, 0.25, 0.25], ["I", "8h", 0, 0.0105, 0.7487], ["I", "8i", 0.237, 0.25, 0.5008]], "relaxed_in": "r²SCAN+U (U = 1 eV on Ce and 1 eV on Pu)", "starting_structure": "a calculated one from the Alexandria database"}, "values": {"magnetic_order": "ferromagnetic", "kind_of_order_is_decided_in_this_method": true, "net_moment_μB_per_formula_unit": 8.0, "magnetisation_T": 0.36, "site_moments_μB": {"Ce": 1.5, "Pu": 5.63}, "spin_polarisation_at_fermi_level_percent": 100, "whole_band_gap_of_the_insulating_spin_eV": 3.57, "with_spin_orbit": {"sizes_of_spin_moments_μB": {"Ce": 1.48, "Pu": 5.45}, "net_spin_moment_μB_per_formula_unit": 7.87}, "without_it_on_the_same_k_points": {"sizes_of_spin_moments_μB": {"Ce": 1.5, "Pu": 5.63}, "net_spin_moment_μB_per_formula_unit": 8.0}, "list_of_orders": [{"order": "Ce opposed to Pu (spins opposed in none of the Pu–Pu pairs at 4.65 Å, none of the Ce–Ce pairs at 4.35 Å and all of the Ce–Pu pairs at 4.54 Å)", "energy_meV_per_magnetic_atom": -3.9}, {"order": "parallel spins", "energy_meV_per_magnetic_atom": 0}, {"order": "spins opposed in none of the Pu–Pu pairs at 4.65 Å, none of the Ce–Ce pairs at 4.35 Å and half of the Ce–Pu pairs at 4.54 Å", "energy_meV_per_magnetic_atom": 18.3}, {"order": "spins opposed in all of the Pu–Pu pairs at 4.65 Å, none of the Ce–Ce pairs at 4.35 Å and half of the Ce–Pu pairs at 4.54 Å", "energy_meV_per_magnetic_atom": 24}]}, "ground_state": {"method": "r²SCAN+U", "program": "dft", "energy_above_hull_meV_per_atom": 23}, "notes_on_the_results": {"notes": ["By their coarse meshes of k-points, the list's energies can be several meV off.", "The lowest calculated mixture of competing phases rests on the fitted energy of Pu, with which that metal's compounds can be off by 1 eV for each of its atoms. Alloys and other metal-rich compounds of Pu are left out in r²SCAN+U, and one of them might lower the mixture.", "This is the lowest state found from 13 collinear starts. The list's distances and energies, per Ce or Pu atom, are from rougher runs with fewer k-points, on one structure close to the final one. With the two compared states relaxed and with the full k-points, the best other state (spins opposed in all of the Pu–Pu pairs at 4.65 Å, none of Ce–Ce at 4.35 Å and half of Ce–Pu at 4.54 Å) lies 31 meV per Ce or Pu atom higher. The list leaves out further states, from +43 up.", "It is a half-metal, with its gap in the minority spin.", "The crystal comes out as a metal with its U, which suits insulators: a U favours moments, and an order of charges or orbitals that would open a gap can be missed.", "Spin–orbit coupling takes the ground state's density of states at the Fermi level from 0.53 to 0.67 per eV per atom."]}}